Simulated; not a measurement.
{"formula": "C24H42Br2N2S2Si2", "space_group": "P-1", "property": "Bader charges", "method": {"name": "r²SCAN+rVV10, with Bader's analysis of the density", "program": "our DFT code", "known_error": "In our tests on over 100 crystals, our DFT code's and VASP's mean charges of an element differed by 0.01 e in the median, and by about 0.3 e at most, in perchlorates, where our DFT code's match a calculation with all the electrons."}, "notes": ["Sites are numbered by element in the order of the structure's list, and are given only where an element's atoms differ by 0.05 e or more.", "A Bader charge is not an oxidation state: in a salt it's usually smaller, and in an alloy it also counts how the atoms share the space.", "Our own script averages the atoms' charges, and gives any maximum of the density on a bond between two like atoms of a non-metal or metalloid to those atoms.", "The remaining notes are on the crystal's structure and ground state.", "In a crystal of molecules, the gap in r²SCAN+rVV10 was typically 35 to 45% narrower than by G₀W₀ in our tests."], "values": {"mean_charges_e": {"N": -1.24, "H": 0.0, "Si": 2.87, "C": -0.16, "S": 0.26, "Br": -0.02}, "charges_of_unlike_sites_e": {"C1": -0.69, "C2": -0.01, "C3": -0.02, "C4": -0.15, "C5": -0.66, "C6": -0.02, "C7": -0.68, "C8": 0.5, "C9": -0.02, "C10": -0.01, "C11": -0.02, "C12": -0.14}, "mean_basin_volumes_Å3": {"N": 17.3, "H": 6.9, "Si": 4.7, "C": 10.0, "S": 24.6, "Br": 32.8}}, "structure": {"cell": {"a": 7.45, "b": 7.767, "c": 13.93, "alpha": 95.3, "beta": 91.71, "gamma": 118.28}, "sites": [["N", "2i", 0.1447, 0.2327, 0.3521], ["H", "2i", 0.0375, 0.1244, 0.822], ["H", "2i", 0.0121, 0.1171, 0.0639], ["H", "2i", 0.0875, 0.771, 0.1076], ["H", "2i", 0.1258, 0.4081, 0.6125], ["H", "2i", 0.0864, 0.4585, 0.0523], ["H", "2i", 0.1344, 0.2072, 0.6586], ["H", "2i", 0.1589, 0.7675, 0.2815], ["H", "2i", 0.1782, 0.3651, 0.8829], ["H", "2i", 0.1994, 0.929, 0.8154], ["H", "2i", 0.2287, 0.1973, 0.1461], ["H", "2i", 0.2591, 0.2462, 0.0248], ["H", "2i", 0.3047, 0.4505, 0.7097], ["H", "2i", 0.2802, 0.7872, 0.9542], ["H", "2i", 0.2782, 0.8514, 0.6472], ["H", "2i", 0.4048, 0.691, 0.8779], ["H", "2i", 0.39, 0.7465, 0.146], ["H", "2i", 0.4288, 0.7566, 0.6974], ["H", "2i", 0.4644, 0.6136, 0.0616], ["H", "2i", 0.4737, 0.5858, 0.1857], ["H", "2i", 0.5072, 0.9471, 0.9047], ["H", "2i", 0.4978, 1.0065, 0.7254], ["Si", "2i", 0.0145, 0.4211, 0.2206], ["C", "2i", 0.0058, 0.6595, 0.2481], ["C", "2i", 0.0323, 0.2611, 0.8427], ["C", "2i", 0.148, 0.3527, 0.6788], ["C", "2i", 0.1611, 0.3995, 0.3276], ["C", "2i", 0.1665, 0.4332, 0.1124], ["C", "2i", 0.166, 0.2376, 0.0854], ["C", "2i", 0.2399, 0.8109, 0.7999], ["C", "2i", 0.2831, 0.2663, 0.4257], ["C", "2i", 0.3637, 0.8087, 0.8892], ["C", "2i", 0.3672, 0.8579, 0.7124], ["C", "2i", 0.385, 0.6044, 0.1274], ["C", "2i", 0.4181, 0.4605, 0.4622], ["S", "2i", 0.3528, 0.6056, 0.3969], ["Br", "2i", 0.2775, 0.044, 0.4718]], "relaxed_in": "r²SCAN+rVV10", "starting_structure": "a measured one from the Crystallography Open Database"}, "ground_state": {"method": "r²SCAN+rVV10", "program": "our DFT code", "energy_above_hull_meV_per_atom": 180, "magnetic_order": "none"}, "run_times": {"this_property": ["Our DFT code, r²SCAN+rVV10 single point with Bader charges (74 atoms, 75 k-points): 43 s on 16 vCPUs (AMD EPYC)."]}}